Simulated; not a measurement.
{"formula": "LaIr3", "space_group": "R-3m", "property": "electric field gradients and quadrupole couplings", "method": {"name": "r²SCAN", "program": "dft", "known_error": "These runs use's own PAW data, which differ from the ground state's."}, "notes": ["The gradients are for atoms at rest. Vzz is the tensor's principal value of largest size. A coupling is the size of eQVzz/h, for the isotope's tabulated quadrupole moment Q (Stone, IAEA, INDC(NDS)-0833, 2021). A site's number counts its element's sites in the structure's order.", "Spin–orbit coupling is left out, which can move the gradients at and beside Ir. In our tests it moved some heavy elements' by next to nothing, and Bi's in Bi₂Se₃ by over half."], "caution": "Some of these results are doubtful; see the notes after them.", "values": {"sites": {"La1": {"Vzz_1e21_V_per_m2": 16.2, "asymmetry": 0.0, "isotope": "139La", "quadrupole_coupling_size_MHz": 80.5, "highest_NQR_line_MHz": 17.2}, "La2": {"Vzz_1e21_V_per_m2": 0.91, "asymmetry": 0.0, "isotope": "139La", "quadrupole_coupling_size_MHz": 4.53, "highest_NQR_line_MHz": 0.971}, "Ir1": {"Vzz_1e21_V_per_m2": -20.2, "asymmetry": 0.0, "Vzz_axis": "along c", "isotope": "191Ir", "quadrupole_coupling_size_MHz": 398, "highest_NQR_line_MHz": 199}, "Ir2": {"Vzz_1e21_V_per_m2": -17.8, "asymmetry": 0.0, "Vzz_axis": "along c", "isotope": "191Ir", "quadrupole_coupling_size_MHz": 351, "highest_NQR_line_MHz": 175}, "Ir3": {"Vzz_1e21_V_per_m2": -19.0, "asymmetry": 0.42, "Vzz_axis": "at 33° to its shortest bond (to Ir)", "isotope": "191Ir", "quadrupole_coupling_size_MHz": 375, "highest_NQR_line_MHz": 193}}}, "structure": {"cell": {"a": 5.388, "c": 26.555}, "sites": [["La", "3a", 0, 0, 0], ["La", "6c", 0, 0, 0.1395], ["Ir", "3b", 0, 0, 0.5], ["Ir", "6c", 0, 0, 0.3313], ["Ir", "18h", 0.164, 0.836, 0.4133]], "relaxed_in": "r²SCAN", "starting_structure": "a calculated one from the Materials Project"}, "ground_state": {"method": "r²SCAN", "program": "dft", "energy_above_hull_meV_per_atom": 4, "magnetic_order": "none"}, "notes_on_the_results": {"notes": ["By Löwdin's projections in the DFT code, Ir1's d orbitals hold 7.96 electrons, and dxy + dx²−y² − (dxz + dyz)/2 − dz² is +0.28, with z along the axis of Vzz; Ir2's d orbitals hold 7.93 electrons, and dxy + dx²−y² − (dxz + dyz)/2 − dz² is +0.34, with z along the axis of Vzz; Ir3's d orbitals hold 7.92 electrons, and dxy + dx²−y² − (dxz + dyz)/2 − dz² is +0.24, with z along the axis of Vzz. These counts move charge from anions to cations, so they compare only between sites with like neighbours, and to about 0.03 electron. A positive imbalance makes Vzz more positive, but uneven p orbitals, which aren't counted, often outweigh it.", "The gradient at Ir1, Ir2 and Ir3 is less sure than the known error says.", "At La1 and La2, a coarser mesh of k-points may change the gradient by up to a quarter, or by 0.04 × 10²¹ V/m² where it is small."]}, "run_times": {"this_property": ["r²SCAN single point with electric field gradients (12 atoms, 864 k-points): 88 s on 4 vCPUs (Intel Xeon).", "r²SCAN single point with electric field gradients on a coarser k-mesh as a check (12 atoms, 500 k-points): 55 s on 4 vCPUs (Intel Xeon).", "r²SCAN single point (12 atoms, 500 k-points): 28 s on 4 vCPUs (AMD EPYC).", "Together these used 11 vCPU-minutes."]}}